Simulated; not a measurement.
{"formula": "MgIrPdSn", "space_group": "F-43m", "property": "plasma frequency and Fermi velocity", "method": {"name": "r²SCAN", "program": "The DFT code and BoltzTraP2 26.3.1", "known_error": "In our tests on 28 metals, its plasma frequencies missed the measured ones by 13% in the median and were mostly too high, most of all in the magnets Fe and FeSn, at 1.7 and 2.6 times the measured."}, "notes": ["BoltzTraP2 interpolated the bands from 120 irreducible k-points. The sums over the Fermi surface are at 300 K, without spin–orbit coupling. The plasma frequency is Drude's, unscreened. All electrons are taken to have one mean free path λ, which isn't calculated. Correlations that make electrons heavier are left out."], "values": {"plasma_frequency_eV": 6.45, "rms_fermi_velocity_1e5_m_per_s": 7.5, "resistivity_times_mean_free_path_1e-16_ohm_m2": 9.59}, "structure": {"cell": {"a": 6.378}, "sites": [["Mg", "4a", 0, 0, 0], ["Ir", "4c", 0.25, 0.25, 0.25], ["Pd", "4d", 0.75, 0.75, 0.75], ["Sn", "4b", 0.5, 0.5, 0.5]], "relaxed_in": "r²SCAN", "starting_structure": "a calculated one from the Alexandria database"}, "ground_state": {"method": "r²SCAN", "program": "dft", "energy_above_hull_meV_per_atom": 41, "magnetic_order": "none"}, "notes_on_the_results": {"notes": ["On their own k-mesh, these sums have 0.46 states per eV and atom at the Fermi level."]}, "run_times": {"this_property": ["r²SCAN single point with band energies, 3 runs (4 atoms, 9×9×9 k-mesh): from 6 s (bands at 47 k-points) to 17 s (bands at 320 k-points) on 4 vCPUs (AMD EPYC), summing to 31 s.", "BoltzTraP2, band interpolation and Boltzmann transport, 2 runs (4 atoms, 3 bands): 8 s (120 irreducible k-points) and 9 s (47 irreducible k-points) on 4 vCPUs (Intel Xeon).", "Together these used 3.2 vCPU-minutes."]}}